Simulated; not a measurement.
{"formula": "ScTiSbO6", "space_group": "P-31c", "property": "point defect", "of": {"defect": "Sc vacancy"}, "method": {"name": "HSE06 supercell at one k-point, with the atoms held where r²SCAN left them after a search in PBEsol, and corrected for its size, with a higher spin's energy counted from its closed shell's by a second code", "program": "VASP 6.6.1, with our DFT code for the band gap and the permittivities, our DFT code for the energy of a higher spin against its closed shell, and pydefect 0.10.1 for the correction", "known_error": "This sort of defect wasn't checked systematically, but donors' levels deeper than 0.1 eV were 0.3 eV from measured ones on average, and anion vacancies' 0.5 eV. None of those checks against measurement had a state whose energy was counted from its closed shell's by a second code, as one is here."}, "notes": ["Charges from +3 to −3 were calculated, in a supercell of 72 atoms whose images lie 10.2 Å apart. There, at one mean-value k-point, away from Γ, VASP relaxed 40 defect structures with PBEsol, and then, with r²SCAN, the best at each charge that the defect held. A relaxation stops, often at its first step in the second functional, once it is predicted to gain under 4 meV more in the first or 8 meV in the second, and that gain is counted. One that runs out of steps may have up to 50 meV left. The size correction (after Kumagai and Oba) uses a static permittivity of 27 to 28 by axis.", "At a charge of −1 or above, the vacancy's holes can bond the anions around it in many ways. So further starting structures brought those anions together, or moved one towards the empty site. The most promising new structures, if any, were also relaxed in r²SCAN, and count where it finds them clearly lower. A still lower one isn't ruled out.", "The remaining notes are on the crystal's structure and ground state.", "In a wide-gap oxide of Ti, V, Nb, Ta, Mo or W, the gap in r²SCAN is typically 0 to 15% below the measured edge of absorption, by our tests."], "caution": "Some of these results are doubtful; see the notes after them.", "structure": {"cell": {"a": 5.103, "c": 9.12}, "sites": [["Sc", "2b", 0, 0, 0], ["Ti", "2c", "1/3", "2/3", 0.25], ["Sb", "2d", "2/3", "1/3", 0.25], ["O", "12i", 0.0025, 0.3497, 0.1334]], "relaxed_in": "r²SCAN", "starting_structure": "a calculated one from the Alexandria database"}, "values": {"host_band_gap_eV": 4.44, "stable_charges": [3, 2, 1, -3], "further_charges_may_be_stable": true, "transition_levels": [{"charges": "+3/+2", "above_valence_band_eV": null, "below_conduction_band_eV": null}, {"charges": "+2/+1", "above_valence_band_eV": null, "below_conduction_band_eV": null}, {"charges": "+1/-3", "above_valence_band_eV": 1.32, "below_conduction_band_eV": 3.11}]}, "ground_state": {"method": "r²SCAN", "program": "our DFT code", "energy_above_hull_meV_per_atom": 58, "magnetic_order": "none"}, "notes_on_the_results": {"notes": ["VASP then ran HSE06 on eight of the defect's structures and on the perfect cell, with the atoms held. Those are the states that were stable in r²SCAN or might become so, and the hybrid hasn't tested any other charge. The valence-band top is the perfect cell's highest level, moved by r²SCAN's step from its k-point to the true top, and the gap of 4.4 eV is HSE06's by our DFT code. These values leave out spin–orbit coupling, which hardly changes the ground state's gap.", "A hybrid can put a charge's structures and spins in another order than r²SCAN does, and tends to favour bonds between anions. So any other one that r²SCAN had relaxed was to be repeated too, if by r²SCAN's differences of energy it would come within 0.2 eV of being stable in HSE06, or within 0.8 eV where it has more such bonds than r²SCAN's choice. That added three runs, at a charge of +2 and +1, but none of them changes the stable states.", "As the Fermi level rises through the gap, the defect's charge goes from +3 to +2, then +1, then −3. (+1/−3) lies 1.32 eV above the valence-band top and 3.11 eV below the conduction-band bottom.", "At a charge of −3, its 6 nearest O (at first 2.15 Å away) move about 0.15 Å outwards. At a charge of +1, with two unpaired electrons and 89% of the atoms' spin on two O, one O atom nearby moves 2.2 Å, into the empty site, and then has 1 O at 1.25 Å. At a charge of +2, with one unpaired electron and 89% of the atoms' spin on three O, one O atom nearby moves 2.2 Å, into the empty site, and then has 2 O at 1.35 to 1.38 Å. At a charge of +3, with two unpaired electrons and 79% of the atoms' spin on three O, one O atom nearby moves 2.8 Å, into the empty site, and then has 2 O at 1.34 to 1.41 Å.", "Where a closed shell's last filled and first empty orbitals lay close in energy and were at least partly localised, our DFT code relaxed it in r²SCAN both without spin and as a triplet. For the charge of +3, where they lay 0.43 eV apart, the triplet was then relaxed in VASP too, and there it lies 0.13 eV lower than the closed shell, and so takes its place. So the spin at +3 is unsure in r²SCAN. Our DFT code then ran HSE06 on both spins, each held at its own structure in r²SCAN. The higher spin's energy is VASP's for the closed shell plus our DFT code's difference, and its atoms' spins are our DFT code's, by Hirshfeld's partition. In HSE06 the triplet at +3 is 0.55 eV lower than the closed shell, and takes its place. No state with opposed spins and no net moment was sought.", "At a charge of +1, HSE06 leaves a force of 2.3 eV/Å, net of any in the perfect cell, on an atom, so that state might gain up to some tenths of an eV by relaxing.", "Each charge's spin was chosen at a k-point that splits degenerate levels, and in PBEsol unless another came close there or a triplet was run as above, so a higher one may be the true one. Only the nearest neighbours are listed, so longer bonds may be left out.", "The study in r²SCAN has these doubts, which the hybrid hasn't tested. With the Fermi level at the valence-band top, Ti on Sc's site and a distant vacancy of Ti together may cost less, so there this vacancy may turn into such a pair.", "In the study in r²SCAN, the last hole at a charge of +3 is bound hardly more deeply, if at all, than one that traps itself in the perfect crystal, which gains 0.67 eV with its self-interaction avoided. So it may belong or pass to the host, and that charge may not be stable. In such a compound of Ti, HSE06's gap may be too wide as well as too narrow, and the levels' depths err with it.", "Separate calculations, on this crystal or similar ones, suggest that, at a charge of +3, +2, +1, 0 or −1, the vacancy may have a lower structure than this search found. So the values that this is estimated to change most aren't given, and others may be off by some tenths of an eV. The other values and notes are for the structures that were found, which may persist behind a barrier that wasn't calculated.", "At one or more charges, the potentials at the distant atoms, on which the correction for the supercell's size is aligned, disagree among themselves. So that correction is unusually uncertain there, and the values that it's likeliest to spoil aren't given."]}, "run_times": {"this_property": ["Our DFT code, r²SCAN single point (18 atoms, 48 k-points): 11 s on 4 vCPUs (Intel Xeon).", "Our DFT code, HSE06 single point with band energies (18 atoms, 32 k-points, bands at 1 k-point): 31 s on 16 vCPUs (Intel Xeon).", "Our DFT code, r²SCAN single point with band energies (18 atoms, 144 k-points, bands at 4 k-points): 23 s on 4 vCPUs (Intel Xeon).", "Our DFT code, r²SCAN DFPT Γ-point phonons, permittivity and Born charges with their ground state (18 atoms, 48 k-points, further k-points of its own for the field's response): 26 s on 16 vCPUs (AMD EPYC).", "pydefect, finite-size charge corrections, 63 runs: 1 to 4 s each on 4 vCPUs, summing to 2.3 min.", "Our DFT code, r²SCAN relaxation of a supercell's atoms, to compare its spins, 2 runs (71 atoms, 1 k-point): 3.3 min (4 steps) and 13 min (spin-polarised, 8 steps) on 4 vCPUs (Intel Xeon).", "Our DFT code, HSE06 single point of a supercell, to compare its spins, 2 runs (71 atoms, 1 k-point): 1.8 min and 4.3 min (spin-polarised) on 4 vCPUs (Intel Xeon).", "Its runs, timed or not, include those on the perfect crystal, and the semilocal search for the defect's structures."]}}